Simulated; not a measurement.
{"formula": "Ba3In2MoO9", "space_group": "P-3m1", "property": "band gap under pressure", "method": {"name": "r²SCAN, from cells of slightly less and more volume with the shape and atoms relaxed, at 0 K", "program": "dft", "known_error": "In our tests of r²SCAN on nine mostly stiff crystals without moments, the gap's dE/d ln V was on average 1.0 eV from the measured one and its dE/dP 7 meV per GPa, though a soft crystal's error per GPa can be many times that."}, "notes": ["The remaining notes are on the crystal's structure and ground state.", "The gap in r²SCAN is typically 20 to 30% too narrow, by our tests."], "caution": "The crystal's structure or ground state is in some doubt; see the notes after the results.", "structure": {"cell": {"a": 5.888, "c": 7.204}, "sites": [["Ba", "1a", 0, 0, 0], ["Ba", "2d", "1/3", "2/3", 0.3145], ["In", "2d", "1/3", "2/3", 0.8326], ["Mo", "1b", 0, 0, 0.5], ["O", "3e", 0.5, 0, 0], ["O", "6i", 0.1552, 0.8448, 0.6521]], "relaxed_in": "r²SCAN", "starting_structure": "a calculated one from the Materials Project"}, "values": {"gap_slope_with_pressure_meV_per_GPa": -13.0, "gap_slope_with_log_volume_eV": 1.84, "least_direct_gap_slope_with_log_volume_eV": 1.74, "hydrostatic_bulk_modulus_GPa": 141}, "ground_state": {"method": "r²SCAN", "program": "dft", "energy_above_hull_meV_per_atom": 8, "band_gap_eV": 2.04, "magnetic_order": "none"}, "notes_on_the_results": {"notes": ["With 2% less and more volume (steps of 0.02 in ln V), and the shape and atoms relaxed, the pressure changes by +2.96 and −2.67 GPa, which is a bulk modulus of 141 GPa. Each 1% of volume changes a by 0.34% and c by 0.32%.", "The r²SCAN gap changes by −35 meV when squeezed and by +39 meV when stretched, so dE/d ln V is 1.84 eV and dE/dP is −13.0 meV per GPa.", "The least direct gap changes by −33 meV when squeezed and by +37 meV when stretched, so its dE/d ln V is 1.74 eV and its dE/dP is −12.4 meV per GPa.", "The remaining notes are on the crystal's structure and ground state.", "The crystal lies 8 meV per atom above another structure of this formula, one built by analogy with a form of Ba₃In₂WO₉, in space group Immm."]}, "run_times": {"this_property": ["r²SCAN relaxation in a fixed cell, 5 runs (15 atoms, 240 k-points): from 8 s (1 step) to 16 s (5 steps) on 16 vCPUs (AMD EPYC), summing to 57 s.", "r²SCAN single point with band energies, 3 runs (15 atoms, 4×4×4 k-mesh, bands at 36 k-points): 14 s each on 4 vCPUs (AMD EPYC), summing to 42 s.", "Together these used 18 vCPU-minutes."]}}